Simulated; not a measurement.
{"what": "The passage of one Au atom through monolayer 1H-MoS₂ with one Mo vacancy.", "series": ["Metals through monolayer 1H-MoS₂ with one Mo vacancy (the metal changes)", "Au through openings in monolayer 1H-MoS₂ (the opening changes)", "Au through sheets with one metal vacancy (the sheet changes)"], "method": "Plane-wave PAW DFT in our DFT code, with a smooth cutoff about 450 eV, Gaussian smearing of 0.01 eV, a dipole correction and a search for lower electronic states at each minimum and top. Structures, and every value that names no other method, are from r²SCAN+rVV10 on Γ alone, at its own lattice constant. The values of HSE06+rVV10, rev-vdW-DF2, RPBE are single points at those structures, and not their own minima or saddles. HSE06's rVV10 has our DFT code's own fitted damping. RPBE has no dispersion. Each value under energies includes the change that r²SCAN+rVV10 gave on a Γ-centred 3×3 k-mesh. The periodic cell is neutral, with one guest, and the sheet free-standing, with no substrate, metal film or field. Energies are static, with no zero-point or thermal terms, and with collinear spin and no spin–orbit coupling.", "search": "The learned potential PET-MAD-S 1.6 proposed the structures: it dropped the atom on up to ten spots of each face (or of one, where they're alike) and put it at 16 random places in the sheet, all within 2.4 Å of the defect's middle. The minima and tops given here were then relaxed in r²SCAN+rVV10, with every atom free and the cell fixed, the tops by a climbing elastic band. The atom was also dropped into the widest channel, and straight over the potential's best landing, in r²SCAN+rVV10 itself. The path is the lowest over all those hops, which may be joined through copies by symmetry. Hops that looked far lower than the highest weren't climbed. No path was tried on which the atom stays behind in place of one of the sheet's, so a lower route may exist.", "lab_check": "The barriers are unchecked, as we found no measured one for a metal's passage through a known opening. Against related measurements, mostly on supported sheets or bulk crystals, r²SCAN+rVV10 missed two of our marks. Taking a top under the free atom's energy plus 0.3 eV as passable, it gave 4 of 5 reported outcomes (3 of them inferred with DFT's help), but not the only one that was blocked, Au at bilayer silica. For K on graphene it gave a binding 46% (0.46 eV) stronger, and a height just over 7% lower, than those on graphite, against marks of 25% and 7%. It met our marks on 6 bond lengths in graphene's holes (1.2% off on average; 4 are EXAFS fits of N-doped carbon powders) and on adatoms' sites and magnetism (5 of 6 right, but not Co's site).", "known_errors": "The search can miss a lower path or minimum. A second one, with other random starts and twice the effort, moved 5 of 58 random cases' barriers by over 0.1 eV: one down by 0.4 eV (53%), and four up by 8 to 14%. Another learned potential led DFT to a barrier over 0.1 eV lower in 2 of 27 (by 4 to 5%), and to such a deeper minimum in 1 of 28 (by 7% of its binding). Cells about twice as large moved 10 barriers by 0.05 eV on average (1.5% of their mean, but 45% of the smallest), and their binding energies by up to 7%, though the cases that depend most on the k-mesh weren't among them. In 4 cases VASP, on the same structures, differed by up to 0.02 eV in the barrier (at most 8%) and up to 0.13 eV in the binding energy (29% of that one).", "definitions": "A minimum counts if the guest has pulled none of the sheet's atoms from its place and lies within 3.2 Å of the defect's axis, or else only where no other was found. A landing is the lowest such one that an atom dropped from that side relaxed into, which can lie within the sheet, or at which the proposed paths stopped at over 2.1 Å from the middle on that side, if the way from there has the same top. A barrier is the path's top over that landing, so it leaves out the energy to get away again afterwards. The binding energy is the free atom's and the empty sheet's, less that of the deepest minimum that counts, which needn't lie on the path. A height is over the sheet's middle plane, as that lies about the atom. The solid metal is fcc Au.", "empty_sheet": {"cell": "Mo26S54", "unstrained_lattice_constant_A": 3.172, "faces_are_alike": true, "widest_straight_channel_radius_to_the_nuclei_A": 1.92, "cell_moment_muB": {"r²SCAN+rVV10": 0.0, "HSE06+rVV10": 0.0, "rev-vdW-DF2": 0.0, "RPBE": 0.0}, "highest_filled_and_lowest_empty_level_from_the_upper_vacuum_eV": {"r²SCAN+rVV10": [-5.96, -5.46], "HSE06+rVV10": [-6.27, -5.38]}, "about": "This is the lowest form that was found from starts near the plain cut. One whose atoms have hopped to other sites could be lower.", "largest_move_as_the_opening_relaxed_A": 0.09}, "free_atom_moment_muB": {"r²SCAN+rVV10": 1.0, "HSE06+rVV10": 1.0, "rev-vdW-DF2": 1.0, "RPBE": 1.0}, "outcome": "In r²SCAN+rVV10 the opening holds the atom 3.2 eV more tightly than the perfect sheet does, so getting away costs more than passing.", "energies": {"barrier_from_above_eV": {"r²SCAN+rVV10": 0.07, "HSE06+rVV10": 0.09, "rev-vdW-DF2": 0.07, "RPBE": 0.1}, "binding_energy_eV": {"r²SCAN+rVV10": 4.27, "HSE06+rVV10": 4.62, "rev-vdW-DF2": 3.58, "RPBE": 2.41}, "top_over_the_free_atom_eV": {"r²SCAN+rVV10": -4.02, "HSE06+rVV10": -4.27, "rev-vdW-DF2": -3.47, "RPBE": -2.35}, "top_over_the_deepest_minimum_eV": {"r²SCAN+rVV10": 0.25, "HSE06+rVV10": 0.35, "rev-vdW-DF2": 0.11, "RPBE": 0.06}, "deepest_minimum_over_the_solid_metal_eV": {"r²SCAN+rVV10": -0.45}, "top_over_the_solid_metal_eV": {"r²SCAN+rVV10": -0.2}, "deepest_minimum_over_an_adatom_on_the_perfect_sheet_eV": {"r²SCAN+rVV10": -3.22, "HSE06+rVV10": -3.82, "rev-vdW-DF2": -2.69, "RPBE": -2.08}, "top_over_an_adatom_on_the_perfect_sheet_eV": {"r²SCAN+rVV10": -2.98, "HSE06+rVV10": -3.47, "rev-vdW-DF2": -2.57, "RPBE": -2.02}}, "agreement": {"barrier_from_above": "The 4 functionals span 0.03 eV, and agree on the sign.", "binding_energy": "The 4 functionals span 2.21 eV (52% of r²SCAN+rVV10's value), and agree on the sign.", "top_over_the_free_atom": "The 4 functionals span 1.92 eV (48% of r²SCAN+rVV10's value), and agree on the sign."}, "landing_from_above": {"height_A": 0.59, "nearest_neighbours_A": {"S": [2.36, 2.39, 2.39], "Mo": [3.02, 3.02]}, "guest_hirshfeld_moment_muB": 0.08, "guest_bader_charge_e": 0.2, "largest_move_of_a_sheet_atom_A": 0.5, "cell_moment_muB": {"r²SCAN+rVV10": 1.0, "HSE06+rVV10": 1.0, "rev-vdW-DF2": 1.0, "RPBE": 1.0}, "highest_filled_and_lowest_empty_level_from_the_upper_vacuum_eV": {"r²SCAN+rVV10": [-5.58, -5.09], "HSE06+rVV10": [-5.91, -4.95]}}, "deepest_minimum": {"height_A": -0.01, "nearest_neighbours_A": {"S": [2.35, 2.36, 2.36, 2.36], "Mo": [2.83, 2.83]}, "guest_hirshfeld_moment_muB": 0.1, "guest_bader_charge_e": 0.32, "largest_move_of_a_sheet_atom_A": 0.14, "cell_moment_muB": {"r²SCAN+rVV10": 1.0, "HSE06+rVV10": 3.0, "rev-vdW-DF2": 1.0, "RPBE": 1.0}, "highest_filled_and_lowest_empty_level_from_the_upper_vacuum_eV": {"r²SCAN+rVV10": [-5.47, -5.11], "HSE06+rVV10": [-5.79, -4.96]}}, "top_of_the_path": {"height_A": 0.42, "nearest_neighbours_A": {"S": [2.38, 2.39, 2.45], "Mo": [2.93, 3.06]}, "guest_hirshfeld_moment_muB": 0.2, "guest_bader_charge_e": 0.24, "largest_move_of_a_sheet_atom_A": 0.39, "cell_moment_muB": {"r²SCAN+rVV10": 1.0, "HSE06+rVV10": 1.0, "rev-vdW-DF2": 1.0, "RPBE": 1.0}, "highest_filled_and_lowest_empty_level_from_the_upper_vacuum_eV": {"r²SCAN+rVV10": [-5.41, -5.11], "HSE06+rVV10": [-5.67, -4.97]}, "energy_of_bending_the_sheet_alone_eV": 0.45}, "path": {"about": "From above to below, in r²SCAN+rVV10, without the finer mesh. Energies count from the landing from above, and the images' include the smearing's entropy.", "steps": [{"minimum_eV": 0.0, "height_A": 0.59, "nearest_neighbours_A": {"S": [2.36, 2.39, 2.39], "Mo": [3.02, 3.02]}}, {"hop": "climbed", "top_eV": 0.08, "images_height_A": [0.59, 0.42, 0.07, -0.2, -0.59], "images_eV": [0.0, 0.08, -0.14, -0.09, 0.0], "images_cell_moment_muB": [1.0, 1.0, 1.0, 1.0, 1.0], "its_dips_relaxed": [{"minimum_eV": -0.14, "height_A": 0.04, "nearest_neighbours_A": {"S": [2.35, 2.36, 2.36, 2.36], "Mo": [2.83, 2.83]}}]}, {"minimum_eV": 0.0, "height_A": -0.59, "nearest_neighbours_A": {"S": [2.36, 2.39, 2.39], "Mo": [3.02, 3.02]}}], "crosses_this_far_from_the_axis_A": 0.6}, "structures": {"about": "Cartesian positions in Å, from r²SCAN+rVV10, of the guest and of 24 of the sheet's atoms about its way.", "cell": [[14.276, 8.242, 0.0], [-14.276, 8.242, 0.0], [0.0, 0.0, 17.0]], "empty": ["Mo 3.17 -0.05 0.00", "S 4.79 -0.93 1.55", "S 4.79 -0.93 -1.55", "S -3.13 1.81 1.54", "S -3.13 1.81 -1.54", "S 1.66 -0.96 1.57", "S 1.66 -0.96 -1.57", "Mo -1.54 2.77 0.00", "S 0.00 1.92 1.57", "S 0.00 1.92 -1.57", "Mo 1.54 2.77 0.00", "S 3.13 1.81 1.55", "S 3.13 1.81 -1.55", "S 1.59 4.61 1.55", "S 1.59 4.61 -1.55", "Mo -1.63 -2.72 0.00", "S 0.00 -3.61 1.55", "S 0.00 -3.61 -1.55", "Mo 1.63 -2.72 0.00", "S 3.20 -3.68 1.55", "S 3.20 -3.68 -1.55", "Mo -3.17 -0.05 0.00", "S -1.66 -0.96 1.57", "S -1.66 -0.96 -1.57"], "landing_from_above": ["Au 0.26 -0.14 0.64", "Mo 3.23 -0.07 0.11", "S 4.90 -0.95 1.59", "S 4.79 -0.93 -1.51", "S -3.18 1.84 1.49", "S -3.17 1.83 -1.61", "S 2.01 -1.16 1.87", "S 1.74 -1.00 -1.48", "Mo -1.62 2.82 -0.06", "S -0.06 2.02 1.61", "S -0.01 1.98 -1.59", "Mo 1.54 2.80 0.00", "S 3.14 1.84 1.59", "S 3.12 1.78 -1.49", "S 1.58 4.63 1.55", "S 1.59 4.61 -1.56", "Mo -1.65 -2.73 -0.01", "S -0.03 -3.64 1.58", "S 0.02 -3.59 -1.49", "Mo 1.67 -2.76 0.11", "S 3.27 -3.76 1.59", "S 3.20 -3.68 -1.51", "Mo -3.25 -0.01 -0.07", "S -1.77 -0.96 1.60", "S -1.72 -0.98 -1.59"], "deepest_minimum": ["Au 0.49 0.28 -0.02", "Mo 3.30 -0.03 -0.01", "S 4.82 -0.94 1.57", "S 4.83 -0.94 -1.58", "S -3.17 1.82 1.55", "S -3.17 1.81 -1.54", "S 1.68 -0.99 1.56", "S 1.70 -1.00 -1.59", "Mo -1.63 2.84 0.00", "S -0.02 1.95 1.56", "S -0.02 1.97 -1.58", "Mo 1.62 2.88 -0.01", "S 3.19 1.84 1.53", "S 3.19 1.84 -1.55", "S 1.60 4.65 1.57", "S 1.60 4.65 -1.58", "Mo -1.67 -2.78 0.01", "S -0.01 -3.65 1.54", "S -0.02 -3.65 -1.54", "Mo 1.65 -2.83 0.00", "S 3.22 -3.69 1.57", "S 3.22 -3.69 -1.58", "Mo -3.23 -0.05 0.01", "S -1.72 -1.00 1.58", "S -1.71 -0.99 -1.56"], "top_of_the_path": ["Au 0.32 0.04 0.46", "Mo 3.23 -0.06 0.09", "S 4.87 -0.95 1.60", "S 4.79 -0.93 -1.51", "S -3.19 1.82 1.50", "S -3.17 1.85 -1.60", "S 1.91 -1.13 1.81", "S 1.73 -0.99 -1.51", "Mo -1.63 2.82 -0.02", "S -0.04 2.05 1.67", "S -0.01 1.96 -1.54", "Mo 1.55 2.81 0.04", "S 3.16 1.84 1.60", "S 3.13 1.79 -1.48", "S 1.59 4.65 1.58", "S 1.59 4.61 -1.54", "Mo -1.65 -2.75 -0.06", "S -0.03 -3.64 1.55", "S 0.03 -3.62 -1.53", "Mo 1.66 -2.79 0.07", "S 3.25 -3.74 1.59", "S 3.20 -3.68 -1.52", "Mo -3.23 -0.02 -0.09", "S -1.67 -0.93 1.50", "S -1.74 -1.01 -1.65"]}, "run_times": ["relaxation with r²SCAN+rVV10 in our DFT code (3 atoms): 6 s on 8 vCPUs (AMD EPYC).", "starting structures, relaxed by the learned potential PET-MAD-S 1.6 (80 atoms): 63 s on 4 vCPUs (AMD EPYC).", "r²SCAN+rVV10 relaxations in our DFT code, with searches for lower electronic states, 26 runs (80 to 81 atoms): 99 to 829 s each on 16 vCPUs (AMD EPYC, Intel Xeon).", "a search for resting places and paths, by the learned potential PET-MAD-S 1.6 (81 atoms): 346 s on 8 vCPUs (AMD EPYC).", "r²SCAN+rVV10 climbing elastic band in our DFT code, with a search for lower electronic states at its top, 2 runs (81 atoms): 1,088 to 1,883 s each on 16 vCPUs (AMD EPYC).", "single points in our DFT code, with searches for lower electronic states, by r²SCAN+rVV10, rev-vdW-DF2, RPBE, 5 runs (1 to 81 atoms): 32 to 1,662 s each on 16 vCPUs (AMD EPYC, Intel Xeon).", "HSE06+rVV10 single point in our DFT code, started from r²SCAN+rVV10's, with searches for lower electronic states, 5 runs (1 to 81 atoms): 14 to 70 s each on one H200.", "single points in our DFT code, with searches for lower electronic states, by r²SCAN+rVV10 (80 atoms): 147 s on 16 vCPUs (AMD EPYC).", "r²SCAN+rVV10 relaxation of the solid metal in our DFT code (1 atoms): 7 s on 8 vCPUs (AMD EPYC)."]}